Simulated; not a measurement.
{"formula": "AuO(OH)", "space_group": "P-1", "property": "Mössbauer parameters", "of": {"nucleus": "197Au"}, "method": {"name": "r²SCAN", "program": "dft", "known_error": "Those of linear gold(I) were 11 to 38% too small, and those of square-planar gold(III) up to 1.9 mm/s off, most of all where the measured one is near zero."}, "notes": ["Spin–orbit coupling is left out, which can move the gradients at and beside Au. In our tests it moved some heavy elements' by next to nothing, and Bi's in Bi₂Se₃ by over half.", "Where the asymmetry is near 1, the signs and Vzz's axis say little."], "caution": "The crystal's structure or ground state is in some doubt; see the notes after the results.", "structure": {"cell": {"a": 4.085, "b": 4.625, "c": 5.393, "alpha": 91.59, "beta": 90.8, "gamma": 113.4}, "sites": [["Au", "1a", 0, 0, 0], ["Au", "1f", 0.5, 0, 0.5], ["O", "2i", 0.0558, 0.7765, 0.297], ["O", "2i", 0.2487, 0.7829, 0.8002], ["H", "2i", 0.0826, 0.5389, 0.7523]], "relaxed_in": "r²SCAN", "starting_structure": "a calculated one from the Materials Project"}, "values": {"sites": {"Au1": {"isomer_shift_mm_per_s": null, "quadrupole_splitting_mm_per_s": 1.59, "Vzz_1e21_V_per_m2": 14.4, "asymmetry": 0.51, "Vzz_axis": "at 80° to its shortest bond (to O)"}, "Au2": {"isomer_shift_mm_per_s": null, "quadrupole_splitting_mm_per_s": -1.35, "Vzz_1e21_V_per_m2": -11.1, "asymmetry": 0.96, "Vzz_axis": "at 15° to its shortest bond (to O)"}}}, "ground_state": {"method": "r²SCAN", "program": "dft", "energy_above_hull_meV_per_atom": 18, "magnetic_order": "none"}, "notes_on_the_results": {"notes": ["The parameters are for atoms at rest. Velocities are for the γ ray of 77.3 keV. The splitting has the sign of eQVzz, for the ground level's tabulated quadrupole moment Q of +547 mb (Stone, IAEA, INDC(NDS)-0833, 2021). A site's number counts its element's sites in the structure's order.", "At Au1 the isomer shift comes out as +1.01 mm/s.", "At Au2 the isomer shift comes out as +0.88 mm/s.", "By Löwdin's projections in the DFT code, Au1's d orbitals hold 8.98 electrons, and dxy + dx²−y² − (dxz + dyz)/2 − dz² is −0.68, with z along the axis of Vzz; Au2's d orbitals hold 8.98 electrons, and dxy + dx²−y² − (dxz + dyz)/2 − dz² is +0.32, with z along the axis of Vzz. These counts move charge from anions to cations, so they compare only between sites with like neighbours, and to about 0.03 electron. A positive imbalance makes Vzz more positive, but uneven p orbitals, which aren't counted, often outweigh it.", "The isomer shift is against a source in Pt, from the density at the nucleus by a straight line that is fitted to the measured shifts of 12 sites. It misses those by nearly a fifth of their range, so the shift isn't given as a value.", "The remaining notes are on the crystal's structure and ground state.", "Learned potentials relaxed some other structures of this formula and put them higher, and DFT didn't calculate them, so one may still be lower.", "In our tests on compounds of Rh, Ir, Pd, Pt or Au with oxygen or a halogen, so narrow a gap in r²SCAN was typically 45 to 65% narrower than HSE06's, which may itself be too wide."]}, "run_times": {"this_property": ["r²SCAN single point with electric field gradients (8 atoms, 432 k-points): 31 s on 4 vCPUs (Intel Xeon).", "r²SCAN single point (8 atoms, 432 k-points): 35 s on 4 vCPUs (Intel Xeon).", "Together these used 4.4 vCPU-minutes."]}}